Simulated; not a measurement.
{"material": "amorphous Ga₂₆Te₆₅Se₉", "family": "selector and phase-change alloys", "design": {"base": "Te", "second": "Ga", "second_percent": 26, "third": "Se", "third_percent": 9, "fourth": null, "fourth_percent": 0}, "nominal_atomic_percent": {"Ga": 26.0, "Se": 9.0, "Te": 65.0}, "method": "One cell of this glass, which learned potentials quenched from the melt and DFT then relaxed. One cell's values scatter about the glass's. The melts were cooled under a load, which was chosen to bring six trial glasses near their measured densities. So fast a quench leaves more disorder than a real glass has, and the composition may really crystallise or unmix. VASP then calculated the cells in r²SCAN+rVV10 at one k-point, without spin. A cell counts as relaxed if no force is over 0.15 eV/Å. A learned potential proposes how the ions follow a strain or a field, and directions in which it slides are pinned. That can leave one cell's modulus a fifth too high. The moduli are Voigt's averages, an upper bound. Neighbours are counted within 0.4 Å of the sum of their covalent radii but not across four-membered rings, and their means are over the atoms. The mean bond length averages each kind of bond's median. The formation energy is from the elements' crystals and molecules, whose runs had their own cutoff and k-meshes, with no correction. The electrons' responses are plain r²SCAN's. The spectrum is of independent electrons on a finer mesh, with the empty bands raised by HSE06's shift. Tauc's line is fitted where α is 100,000 to 400,000 per cm. The index is at 1550 nm, from that spectrum alone. The index leaves out the defects' absorption, below the Tauc gap or under 0.25 eV in r²SCAN. A nearly gapless cell's index can be a fifth from the others'.", "check_against_measurements": {"summary": "Against measurements on chalcogenide films and glasses, this method's mean error, and its root-mean-square error in a change, were: density 3% low and 4% (32 cases, and 1 with no value); Young's modulus 14% low and 20% (32 cases); index 7% high and 11% (18 cases); dielectric constant κ 4% high and 24% (8 cases, and 2 with no value); Tauc gap 22% low and 29% (27 cases). Over amorphous materials of all sorts, they were 1% high and 2% for 50 bond lengths, and 1% high and 13% for 53 coordination numbers. Between like materials the Tauc gap did no better than predicting no change. There were too few cases to judge dielectric constant κ. No formation energy or thermal conductivity was compared.", "properties": {"density": {"bar": "met", "least_change_taken_as_resolved": "10%"}, "Young's modulus": {"bar": "missed, with an error in a change of 20%, against a bar of 13% and 44% for predicting no change", "least_change_taken_as_resolved": "22%"}, "refractive index": {"bar": "missed, with an error in a change of 11%, against a bar of 3.5% and 22% for predicting no change", "least_change_taken_as_resolved": "13%"}, "mean bond length": {"bar": "missed, with an error in a change of 2.7% among films, against a bar of 2% and 22% for predicting no change", "least_change_taken_as_resolved": "4%"}, "mean coordination number": {"bar": "missed, with an error in a change of 13% (15% among films), against a bar of 10% and 69% for predicting no change", "least_change_taken_as_resolved": "17%"}}, "failed": {"Tauc gap, between like materials": "an error in a change of 29%, against a bar of 9% and 24% for predicting no change"}}, "atoms_in_the_cell": {"Ga": 26, "Se": 9, "Te": 65}, "density_g_per_cm3": 5.29, "youngs_modulus_gpa": 23.093, "mean_coordination": 2.8, "mean_bond_length_angstrom": 2.654, "formation_energy_ev_per_atom": -0.193, "bulk_modulus_gpa": 18.938, "shear_modulus_gpa": 8.904, "failures": [], "structure_from_the_learned_potential": {"cubic_cell_side_angstrom": 14.999, "positions_angstrom": {"Ga": [[10.612, 14.9, 14.205], [5.037, 0.517, 7.998], [12.546, 4.307, 9.138], [12.436, 0.102, 4.446], [13.655, 0.332, 0.452], [13.303, 11.309, 14.085], [1.176, 9.586, 1.546], [9.298, 7.902, 1.373], [3.135, 9.207, 6.658], [14.417, 13.825, 7.572], [8.683, 0.005, 10.891], [0.847, 6.081, 2.735], [2.415, 13.463, 9.516], [11.575, 2.23, 12.072], [14.105, 3.188, 3.015], [10.4, 5.274, 4.022], [7.828, 13.165, 8.343], [14.653, 4.247, 12.084], [2.906, 3.602, 9.876], [3.957, 12.661, 0.8], [14.011, 5.273, 5.478], [12.444, 8.101, 2.382], [7.106, 5.061, 2.065], [7.908, 6.421, 13.457], [6.869, 13.213, 13.541], [7.101, 2.182, 14.357]], "Se": [[5.781, 13.408, 7.112], [14.235, 0.796, 2.783], [13.552, 2.59, 10.65], [12.326, 3.75, 4.627], [7.062, 7.459, 2.077], [10.983, 14.872, 11.793], [4.14, 0.013, 10.135], [9.001, 0.237, 8.532], [8.154, 4.363, 14.939]], "Te": [[7.027, 1.914, 11.751], [14.363, 4.768, 0.973], [1.353, 5.701, 10.679], [7.297, 6.115, 10.927], [3.017, 13.916, 2.861], [13.448, 1.036, 6.639], [10.712, 3.26, 7.648], [12.096, 13.155, 0.64], [12.925, 5.873, 13.111], [1.056, 11.163, 3.604], [8.228, 14.893, 0.244], [12.665, 12.489, 4.175], [2.08, 6.511, 13.445], [5.452, 0.262, 2.793], [5.306, 6.196, 5.312], [2.019, 13.293, 6.845], [6.577, 12.702, 4.268], [9.331, 9.376, 9.272], [9.425, 5.694, 7.791], [2.878, 1.032, 6.429], [9.93, 0.633, 3.843], [5.822, 8.426, 11.314], [6.43, 8.759, 5.445], [11.53, 11.078, 12.201], [1.174, 3.115, 13.983], [2.728, 7.454, 1.637], [5.413, 9.651, 7.881], [8.254, 3.86, 4.058], [3.645, 10.292, 4.351], [2.565, 10.701, 14.573], [0.929, 10.1, 7.759], [3.359, 2.495, 12.206], [13.248, 10.783, 10.104], [14.253, 5.886, 7.955], [12.877, 11.843, 6.844], [0.704, 0.182, 13.88], [13.919, 8.991, 0.296], [2.835, 6.628, 6.506], [3.821, 11.456, 10.457], [5.693, 7.813, 14.082], [4.473, 14.104, 13.724], [11.858, 2.202, 14.747], [4.924, 4.555, 8.552], [11.312, 5.986, 10.835], [1.274, 2.482, 8.142], [5.923, 11.119, 1.809], [4.7, 2.109, 0.672], [9.569, 3.808, 11.509], [4.6, 4.346, 2.343], [2.053, 9.381, 10.19], [7.658, 11.002, 14.683], [14.918, 13.882, 10.16], [9.054, 11.165, 7.162], [9.792, 8.152, 13.807], [10.439, 9.595, 3.014], [14.274, 7.645, 4.247], [4.467, 5.196, 13.277], [11.095, 5.933, 1.607], [7.828, 12.546, 11.133], [0.632, 12.161, 13.132], [1.183, 4.062, 4.435], [9.479, 12.876, 4.034], [11.931, 8.7, 8.735], [6.726, 2.468, 8.091], [10.355, 7.29, 5.677]]}}, "structure_relaxed_by_dft": {"cubic_cell_side_angstrom": 15.03, "positions_angstrom": {"Ga": [[10.609, 14.907, 14.209], [4.964, 0.633, 8.001], [12.565, 4.328, 9.142], [12.568, 0.011, 4.469], [13.645, 0.34, 0.483], [13.309, 11.367, 14.192], [1.173, 9.556, 1.525], [9.316, 7.965, 1.244], [3.384, 8.974, 6.7], [14.488, 13.921, 7.662], [8.657, 0.126, 10.962], [0.758, 6.038, 2.681], [2.475, 13.423, 9.53], [11.643, 2.236, 12.113], [14.064, 3.164, 3.013], [10.427, 5.372, 4.036], [7.769, 13.302, 8.494], [14.643, 4.247, 12.095], [2.759, 3.77, 9.948], [3.965, 12.662, 0.865], [13.92, 5.256, 5.455], [12.391, 8.187, 2.366], [7.085, 5.093, 1.977], [7.904, 6.326, 13.464], [6.798, 13.185, 13.581], [7.091, 2.12, 14.412]], "Se": [[5.756, 13.488, 7.171], [14.307, 0.781, 2.798], [13.574, 2.583, 10.633], [12.255, 3.709, 4.591], [7.079, 7.485, 1.955], [10.983, 14.923, 11.788], [4.216, 14.976, 10.13], [8.744, 0.472, 8.573], [8.171, 4.294, 14.971]], "Te": [[6.974, 1.952, 11.833], [14.31, 4.708, 0.934], [1.25, 5.814, 10.768], [7.199, 5.931, 10.938], [3.057, 13.887, 2.952], [13.487, 1.052, 6.655], [10.646, 3.429, 7.652], [12.089, 13.214, 0.683], [12.866, 5.795, 13.158], [1.24, 10.955, 3.717], [8.225, 14.854, 0.228], [12.884, 12.431, 4.31], [1.927, 6.66, 13.652], [5.386, 0.352, 2.766], [5.907, 5.954, 5.25], [2.01, 13.301, 6.868], [6.637, 12.829, 4.513], [9.458, 9.485, 9.398], [9.408, 5.887, 7.812], [2.803, 1.009, 6.429], [10.111, 0.663, 3.785], [5.949, 8.404, 11.191], [6.667, 8.673, 5.384], [11.55, 11.085, 12.297], [1.177, 3.124, 13.988], [2.68, 7.359, 1.527], [5.654, 9.632, 7.801], [8.22, 4.021, 4.094], [3.772, 9.8, 4.245], [2.564, 10.737, 14.631], [1.097, 9.874, 7.592], [3.333, 2.467, 12.127], [13.294, 10.89, 10.195], [14.281, 5.857, 7.92], [12.933, 11.906, 7.011], [0.647, 0.204, 13.911], [13.935, 9.008, 0.292], [3.31, 6.248, 6.52], [3.85, 11.33, 10.372], [5.701, 7.829, 13.969], [4.421, 14.133, 13.797], [11.813, 2.183, 14.793], [4.85, 4.947, 8.728], [11.324, 5.996, 10.849], [1.285, 2.717, 8.038], [5.944, 11.185, 1.856], [4.651, 2.089, 0.622], [9.625, 3.793, 11.535], [4.638, 4.311, 2.359], [1.925, 9.378, 10.186], [7.491, 10.888, 14.635], [0.015, 13.998, 10.211], [9.242, 11.364, 7.365], [9.774, 8.083, 13.682], [10.426, 9.8, 2.752], [14.239, 7.613, 4.207], [4.336, 5.368, 13.313], [11.093, 5.987, 1.608], [7.886, 12.64, 11.18], [0.603, 12.17, 13.186], [1.102, 4.062, 4.427], [9.375, 13.045, 4.338], [12.08, 8.722, 8.843], [6.549, 2.719, 8.058], [10.514, 7.364, 5.704]]}}, "run_times": ["melt and quench on a learned NEP in LAMMPS, and an anneal on PET-MAD-S 1.6, 6 runs (100 atoms): 1,033 to 1,137 s each on 4 vCPUs (AMD EPYC).", "r²SCAN+rVV10 relaxation in VASP, 6 runs (100 atoms): 623 to 1,225 s each on 16 vCPUs (AMD EPYC, Intel Xeon).", "a step, with no result, 4 runs: 101 to 226 s each on 16 vCPUs (AMD EPYC, Intel Xeon).", "r²SCAN+rVV10 elastic constants in VASP, 6 runs (100 atoms): 939 to 1,833 s each on 16 vCPUs (AMD EPYC, Intel Xeon).", "HSE06 levels in VASP, 4 runs (100 atoms): 285 to 1,735 s each on 16 vCPUs (AMD EPYC).", "r²SCAN optical spectrum in VASP, 4 runs (100 atoms): 628 to 1,023 s each on 16 vCPUs (AMD EPYC, Intel Xeon)."]}